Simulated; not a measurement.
{"formula": "Li2DyYS4", "space_group": "P2/m", "property": "band gap", "method": {"name": "HSE06, without phonons or spin–orbit coupling", "program": "our DFT code", "known_error": "In our tests on six semiconductors with 4f electrons in the core, HSE06's gap was narrower than the measured one, mostly an edge of absorption, by 0.35 eV on average and by up to 0.6."}, "notes": ["Real 4f levels can lie within the gap, and absorb light below it.", "Coordinates of k are in the reciprocal axes of the conventional cell.", "The remaining notes are on the crystal's structure and ground state.", "Dy is calculated as trivalent, with its 4f electrons held in the core, so their moment and levels are left out. Its PAW file is pslibrary's, regenerated with an added f projector that was set by agreement with VASP."], "values": {"band_gap_eV": 2.87, "gap_type": "direct", "valence_top_at": "Γ", "conduction_bottom_at": "Γ", "least_direct_gap_eV": 2.87}, "structure": {"cell": {"a": 6.571, "b": 3.906, "c": 6.765, "beta": 110.06}, "sites": [["Li", "1a", 0, 0, 0], ["Li", "1f", 0, 0.5, 0.5], ["Dy", "1e", 0.5, 0.5, 0], ["Y", "1g", 0.5, 0, 0.5], ["S", "2m", 0.2505, 0, 0.7505], ["S", "2n", 0.2503, 0.5, 0.2498]], "relaxed_in": "r²SCAN", "starting_structure": "a calculated one from the Alexandria database"}, "ground_state": {"method": "r²SCAN", "program": "our DFT code", "energy_above_hull_meV_per_atom": 0, "band_gap_eV": 2.35, "magnetic_order_without_4f_moments": "none"}, "notes_on_the_results": {"notes": ["The conduction bands are as low at the zone-boundary point k = (0.5, 0.5, −0.5), to within 0.01 eV."]}, "run_times": {"this_property": ["Our DFT code, HSE06 single point with band energies (8 atoms, 54 k-points, bands at 3 k-points): 52 s on 16 vCPUs (Intel Xeon)."]}}